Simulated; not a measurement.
{"formula": "Ca4Sn2N", "space_group": "I4_1/amd", "property": "optical response and colour of a metal", "method": {"name": "r²SCAN", "program": "dft", "known_error": "In our tests on 21 metals, its reflectance near 633 nm missed the measured one by 4 percentage points in the median, but by 19 to 28 in copper, TiN and AuAl₂, and in an earlier test by 38 in VN."}, "notes": ["The spectrum is that of independent particles, without local fields or spin–orbit coupling. The free electrons' damping isn't calculated, but taken as 0.1 eV. The transitions between bands are smeared by 0.1 eV, and their lifetimes, which would smooth peaks and dips, are left out.", "A reflectance is a flat surface's at normal incidence, and the colour is that of its mirror reflection in daylight. They and ε are means over polarisations. The film is free-standing and has that mean ε, and the sunlight is AM1.5G. The sphere is far smaller than the wavelength, and a value for a range is a mean over photon energy.", "The lowest plasmon is taken as the first energy at which ε₁ rises through zero with an ε₂ under 2, or under 5 if that zero is sharp. The strongest peak of energy loss can lie far higher. Over 8 eV ε₁ often grazes zero, so the plasmon can be many eV wide, and another zero could have counted. Its energy hasn't been tested against measurement."], "values": {"unscreened_plasma_energy_of_free_electrons_eV": 1.92, "least_unscreened_plasma_energy_over_polarisations_eV": 1.77, "polarisation_of_plasmon_and_onset": "along c", "lowest_plasmon_eV": 11.7, "interband_onset_eV": null, "reflectance_percent": {"450 nm": 46, "550 nm": 43, "633 nm": 44, "650 nm": 44}, "permittivity_at_633_nm": {"ε1": 11, "ε2": 16}, "interband_ε2": {"0.5 eV": 32, "0.75 eV": 16, "1 eV": 10, "1.25 eV": 4.9, "1.5 eV": 5.5, "2 eV": 16, "3 eV": 11, "5 eV": 6.1}, "colour_CIELAB": {"L*": 73, "a*": 0, "b*": -2, "C*": 2}, "sunlight_absorbed_by_an_opaque_piece_percent": 58, "daylight_through_a_10_nm_film_percent": 28, "width_of_hyperbolic_range_eV": 0.0, "absorption_of_a_small_sphere_in_water_um2_per_um3": {"400 to 700 nm": 15, "700 to 1350 nm": 6.7}, "mean_interband_ε2_from_800_to_2500_nm": 12}, "structure": {"origin_choice": 2, "cell": {"a": 4.874, "c": 28.936}, "sites": [["Ca", "8e", 0, 0.25, 0.1226], ["Ca", "8e", 0, 0.25, 0.7931], ["Sn", "8e", 0, 0.25, 0.2894], ["N", "4a", 0, 0.75, 0.125]], "relaxed_in": "r²SCAN", "starting_structure": "a calculated one, made by putting other elements into a structure from the Materials Project or the Crystallography Open Database and relaxing it with the learned potential PET-OMat"}, "ground_state": {"method": "r²SCAN", "program": "dft", "energy_above_hull_meV_per_atom": 68, "magnetic_order": "none"}, "notes_on_the_results": {"notes": ["The free electrons' plasma energy is 1.92 eV (1.8 across c and 2.2 along c). The plasmon is given for light polarised along c, where the crystal conducts best. That polarisation's ε₁ first rises through zero at 1.27 eV, but with an ε₂ of 6.9 that is too damped to count as a plasmon. The lowest zero that is sharp, or has little loss, is the plasmon at 11.70 eV.", "Up to 8 eV, the mean ε₂ of the transitions between bands has a local peak of 17 at 2.5 eV. For light polarised along c, the ε₂ of the transitions between bands is already over 1 at 0.3 eV, the lowest energy that is looked at, so no onset is given. A clear window, in which it stays under 1 just above the plasmon, is looked for only where the plasmon lies under 5 eV.", "Between 0.5 and 5 eV, a small sphere of it in water absorbs with its most prominent peak at 1.16 eV, where its cross-section for each volume is 9.8 μm² per μm³ and ε is −3.7 + 9.3i for the polarisation that absorbs most. By 5 eV that cross-section has risen further, to 86. The sphere's plasmon needs ε₁ near −3.5 and a small ε₂.", "From 2.54 eV to 3.43 eV, ε₁ is negative for one polarisation and positive for another, and that is the widest of several such stretches. But to count as hyperbolic it has to be larger in size than ε₂ in both, and no such range is 0.05 eV wide. Within that stretch it comes nearest at 2.92 eV, where ε is 2.0 + 11i across c and −2.1 + 11i along c."]}, "run_times": {"this_property": ["r²SCAN single point with independent-particle optics (14 atoms, 243 k-points, 210 bands, k·p interpolation between the k-points): 2.8 min on 4 vCPUs (AMD EPYC)."]}}